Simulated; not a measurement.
{"formula": "CsRb5Br6", "space_group": "C2/m", "property": "effective masses", "method": {"name": "r²SCAN+rVV10 without spin–orbit coupling or phonons, as the bare bands' conductivity masses, averaged over each edge's carriers at 300 K", "program": "The DFT code and BoltzTraP2 26.3.1", "known_error": "We have no test on bands as narrow as its holes', whose masses depend strongly on the functional, and whose real carriers often hop as small polarons, while in our tests the electrons' masses of 12 semiconductors were 8% off HSE06's."}, "notes": ["A carrier's mass is the harmonic mean over directions.", "The distance to the next band is the least at one k-point, among the states within 0.1 eV of the edge.", "The remaining notes are on the crystal's structure and ground state.", "The gap of a halide in r²SCAN+rVV10 is typically 25 to 35% too narrow, by our tests."], "structure": {"cell": {"a": 8.469, "b": 14.663, "c": 8.463, "beta": 109.5}, "sites": [["Cs", "2a", 0, 0, 0], ["Rb", "2d", 0, 0.5, 0.5], ["Rb", "4g", 0, 0.3327, 0], ["Rb", "4h", 0, 0.1642, 0.5], ["Br", "4i", 0.2582, 0, 0.7458], ["Br", "8j", 0.2432, 0.3286, 0.7443]], "relaxed_in": "r²SCAN+rVV10", "starting_structure": "a calculated one from the Alexandria database"}, "values": {"electron_mass_mₑ": 0.39, "electron_masses_by_direction_mₑ": {"at 3° from the normal to the ab plane": 0.38, "across that direction": 0.39}, "electron_density_of_states_mass_mₑ": 0.38, "effective_density_of_conduction_states_at_300_K_per_cm3": 5.9e+18, "conduction_bottom_at": "Γ", "distance_to_the_next_conduction_band_eV": 1.64, "hole_mass_mₑ": 3.6, "hole_masses_by_direction_mₑ": {"along b": 3.5, "at 10° from [101]": 3.5, "at 10° from [10−1]": 3.9}, "hole_density_of_states_mass_mₑ": 7.0, "effective_density_of_valence_states_at_300_K_per_cm3": 4.6e+20, "valence_top_at": "Γ", "distance_to_the_next_valence_band_eV": 0.0}, "ground_state": {"method": "r²SCAN+rVV10", "program": "dft", "energy_above_hull_meV_per_atom": 13, "magnetic_order": "none"}, "run_times": {"this_property": ["r²SCAN+rVV10 single point with band energies, 5 runs (12 atoms, 3×3×3 k-mesh): from 5 s (bands at 39 k-points) to 34 s (bands at 320 k-points) on 16 vCPUs, summing to 1.8 min.", "BoltzTraP2, band interpolation and Boltzmann transport (12 atoms, 15 bands, 523 irreducible k-points): 11 s on 4 vCPUs (Intel Xeon).", "Together these used 30 vCPU-minutes."]}}